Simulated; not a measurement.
{"formula": "BaTiO3", "space_group": "R3m", "property": "point defect", "of": {"defect": "Cu on Ti's site"}, "method": {"name": "DD-RSH-CAM supercell at one k-point, with the atoms relaxed from where r²SCAN left them after a search in PBEsol, and corrected for its size, with r²SCAN's changes of energy in a larger supercell of 130 atoms", "program": "VASP 6.6.1, with our DFT code for the band gap and the permittivities, and pydefect 0.10.1 for the correction", "known_error": "Only four levels of V to Ni in semiconductors were checked, which were 0.5 eV from measured ones on average and up to 1.2; those tests had no larger supercell and no relaxation in the hybrid. This method failed a later check on 3d metals on a host atom's site, though it would have passed without the cases in Ge. It missed 4 of 13 measured levels, and we allowed at most a fifth. With each missed one put at a band edge, it was off by 27% of the gap on average, and a guess of mid-gap by 28%. That leaves out 32 more, which it hadn't settled or hadn't been run for. Of the 8 in hosts other than Ge it missed 1, and was off by 19%, against that guess's 23%."}, "notes": ["Charges from −1 to −3 were calculated, in a supercell of 60 atoms whose images lie 9.8 Å apart. There, at one mean-value k-point, away from Γ, VASP relaxed 14 defect structures with PBEsol, and then, with r²SCAN, the best at each charge that the defect held. A relaxation stops, often at its first step in the second functional, once it is predicted to gain under 4 meV more in the first or 8 meV in the second, and that gain is counted. One that runs out of steps may have up to 50 meV left. The size correction (after Kumagai and Oba) uses a static permittivity of 24 to 46 by axis.", "Where Cu has a partly filled d or f shell, its levels are less sure, since its starting structures and spins come from semilocal functionals, and a hybrid too can misplace such a shell.", "Each charge's spin was chosen at a k-point that splits degenerate levels, and in PBEsol unless another came close there, so a higher one may be the true one. Only the nearest neighbours are listed, so longer bonds may be left out.", "The remaining notes are on the crystal's structure and ground state.", "The gap in r²SCAN is typically 20 to 30% too narrow, by our tests."], "caution": "Some of these results are doubtful; see the notes after them.", "values": {"host_band_gap_eV": 5.22, "stable_charges": [0, -1, -2, -3], "further_charges_may_be_stable": true, "transition_levels": [{"charges": "0/-1", "above_valence_band_eV": null, "below_conduction_band_eV": null}, {"charges": "-1/-2", "above_valence_band_eV": 0.87, "below_conduction_band_eV": 4.35}, {"charges": "-2/-3", "above_valence_band_eV": 4.53, "below_conduction_band_eV": 0.69}], "capture_of_a_carrier": {"charge_before": -1, "captures": "electron", "zero_phonon_line_eV": 4.35, "relaxation_energy_eV": 1.18, "mean_phonon_energy_meV": 77, "huang_rhys_factor": 15.3, "classical_barrier_to_nonradiative_capture_eV": 2.12, "emission_peak_if_radiative_eV": 3.16, "emission_width_at_300_K_eV": 0.75}}, "structure": {"cell": {"a": 5.68, "c": 6.994}, "sites": [["Ba", "3a", 0, 0, 0], ["Ti", "3a", 0, 0, 0.4865], ["O", "9b", 0.1635, 0.8365, 0.3496]], "relaxed_in": "r²SCAN", "starting_structure": "a measured one from the Crystallography Open Database"}, "ground_state": {"method": "r²SCAN", "program": "our DFT code", "energy_above_hull_meV_per_atom": 0, "magnetic_order": "none"}, "notes_on_the_results": {"notes": ["VASP then relaxed the perfect cell and three of the defect's structures in DD-RSH-CAM, on the same lattice. The perfect cell's atoms moved by up to 0.03 Å, which gained 0.18 eV, and the defect's structures were given the same moves beforehand. The valence-band top is the perfect cell's highest level, moved by r²SCAN's step from its k-point to the true top. The gap of 5.22 eV is DD-RSH-CAM's by our DFT code on r²SCAN's structure, plus the 0.26 eV by which relaxing widened it at the cell's k-point. DD-RSH-CAM's share of exact exchange falls from 100% at short range to 19% at long range, which is the inverse of the crystal's electronic permittivity, and is half way between at 0.3 Å. Where a band edge is made of d levels whose shell isn't full, DD-RSH-CAM's gap can be far too wide: by 1 to 3 eV in the monoxides from MnO to NiO (Liu et al., 2020, J. Phys.: Condens. Matter 32, 015502). In our tests it is 0.7 eV too wide in TiO₂, whose shell is empty, and in LiCoO₂, whose cobalt has no moment, it is 6.5 eV where HSE06 gives 4.2.", "With r²SCAN, VASP also relaxed the states that are stable or nearly so in a larger supercell, of 130 atoms whose images lie 12.7 Å apart, and corrected them likewise. That changed their energies by +0.04 eV at −1, +0.17 eV at −2 and +0.28 eV at −3. DD-RSH-CAM wasn't run in that cell, and its energies at those charges are given the same changes. A still larger cell might move a level by up to as much again, either way.", "As the Fermi level rises through the gap, the defect's charge goes from 0 to −1, then −2, then −3. (0/−1) isn't settled: at a charge of 0, a further hole may well be held like the one before it, but this method can't show by how much. (−1/−2) lies 0.87 eV above the valence-band top and 4.35 eV below the conduction-band bottom. (−2/−3) lies 4.53 eV above the valence-band top and 0.69 eV below the conduction-band bottom. It isn't known whether the defect can turn positive.", "Counting from the valence-band top, the study from r²SCAN's energies, in HSE06's gap of 4.0 eV, has (0/−1) not settled; (−1/−2) at 1.58 eV; (−2/−3) at 2.79 eV. That puts (−1/−2) 2.38 eV and (−2/−3) 1.17 eV below HSE06's conduction-band bottom.", "At a charge of −3, it has 6 O at 2.17 to 2.33 Å, where Ti had 6 O at 1.83 to 2.21 Å. At a charge of −2, with one unpaired electron and 86% of the atoms' spin on one Cu, it has 6 O at 2.06 to 2.25 Å, where Ti had 6 O at 1.83 to 2.21 Å. At a charge of −1, with two unpaired electrons and 57% of the atoms' spin on one Cu, it has 6 O at 1.96 to 2.14 Å, where Ti had 6 O at 1.83 to 2.21 Å.", "The defect's own relaxation in DD-RSH-CAM gained 0.08 eV at −1, 0.09 eV at −2 and 0.31 eV at −3.", "At a charge of −1 the defect can capture an electron from the conduction-band bottom, which frees 4.35 eV. The atoms then move, by 1.6 amu^½ Å in mass-weighted distance, and give 1.18 eV to phonons, so the emission peaks at 3.16 eV. Of that relaxation, 0.46 eV is the correction for the cell's size, mostly for the ions' polarisation beyond it. The motion and its forces are only those within the cell. By the forces that set off that motion, the phonons' mean energy is 77 meV, and so the Huang–Rhys factor is 15. That makes the band 0.71 eV wide at half its height in the cold, and 0.75 eV at 300 K. The two states' parabolas cross 2.1 eV up, which is the classical barrier to capture without light. Any error in DD-RSH-CAM's gap passes into these energies. Stiff modes rule the phonons' mean energy, so the Huang–Rhys factor is a lower bound. This isn't the light of a transition within Cu's own d or f shells, which wasn't calculated. This hybrid's light wasn't checked against measurement.", "The functionals r²SCAN, HSE06 and DD-RSH-CAM agree that this defect can turn negative (an acceptor level), and that it is stable at a charge of 0, −1, −2 and −3. A level counts here however deep it is, and needn't dope the crystal. Further charges may be stable in each. Of the levels that can be compared, (−1/−2) differs most: r²SCAN, HSE06 and DD-RSH-CAM put it 40%, 23% and 17% of the way up their gaps, and differ by 23% of the gap. Levels that aren't settled in r²SCAN, HSE06 or DD-RSH-CAM are left out of this comparison, and the functionals may differ more on those. These results aren't independent: each hybrid starts from r²SCAN's structures and spins and tries no other charge, and r²SCAN takes HSE06's band edges."]}, "run_times": {"this_property": ["Our DFT code, r²SCAN DFPT permittivity and Born charges with their ground state (5 atoms, 128 k-points, further k-points of its own for the field's response): 5 s on 4 vCPUs (AMD EPYC).", "Our DFT code, RPA@r²SCAN dielectric matrix at one q-point with its ground state (5 atoms, 2×2×2 k-mesh, 585 empty bands, 150 eV screening cutoff): 3 s on 4 vCPUs (AMD EPYC).", "Our DFT code, DD-RSH-CAM single point (5 atoms, 128 k-points): 12 s on 16 vCPUs (AMD EPYC).", "Our DFT code, DD-RSH-CAM's screened stand-in single point with band energies (5 atoms, 128 k-points, bands at 2 k-points): 19 s on 16 vCPUs (AMD EPYC).", "Our DFT code, r²SCAN single point, 2 runs (5 atoms): 6 s (128 k-points) and 8 s (9×9×9 k-mesh) on 4 vCPUs (AMD EPYC).", "Our DFT code, HSE06 single point with band energies (5 atoms, 128 k-points, bands at 2 k-points): 14 s on 16 vCPUs (AMD EPYC).", "Our DFT code, r²SCAN single point with band energies (5 atoms, 250 k-points, bands at 4 k-points): 6 s on 4 vCPUs (AMD EPYC).", "Our DFT code, r²SCAN DFPT Γ-point phonons, permittivity and Born charges with their ground state (5 atoms, 128 k-points, further k-points of its own for the field's response): 19 s on 4 vCPUs (AMD EPYC).", "pydefect, finite-size charge corrections, 25 runs: 2 to 3 s each on 4 vCPUs, summing to 63 s.", "Its runs, timed or not, include those on the perfect crystal, and the semilocal search for the defect's structures."]}}